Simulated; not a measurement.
{"formula": "Ni5SnSe2", "space_group": "I4/mmm", "property": "one free layer's structure and bands, and the energy to peel it off the crystal", "method": {"name": "r²SCAN+rVV10", "program": "dft", "known_error": "Layers with moments or a Hubbard U are all but untested against measurement, and in our tests of r²SCAN+rVV10 on others its exfoliation energies lay within the wide scatter of measurements for three crystals and 35% under the one measurement for a fourth, and of gapless layers only graphene has been compared, whose work function it put 0.3 eV too low."}, "notes": ["The layer's values leave out spin–orbit coupling.", "The free layer keeps the order of spins that it has within the crystal, and no other was tried.", "r²SCAN can give a metal moments that the real one lacks, so the layer's may be false, and so may the bands that it has with them.", "The shortest contact between the crystal's layers is Se–Se.", "The layer was relaxed with about 14 Å of vacuum between its images, keeping its symmetry, and wasn't tested for distortions or unstable vibrations. Its cell is converged to about 0.3% by its stress, with any steps made between relaxations in fixed cells.", "The space group and the ground state are the bulk crystal's, as are the sizes of the errors in the later notes, though their warnings about the method hold for the layer too."], "caution": "The crystal's structure or ground state is in some doubt; see the notes after the results.", "values": {"exfoliation_energy_meV_per_Å2": 29.6, "exfoliation_energy_meV_per_atom": 50, "layer_band_gap_eV": 0.0, "layer_states_at_fermi_level_per_eV_per_atom": 0.41, "layer_work_function_eV": 4.87, "layer_magnetic_order": "antiferromagnetic", "layer_thickness_between_outermost_nuclei_Å": 6.53, "layer_strain_when_freed_percent": 0.0, "layer_spacing_in_the_crystal_Å": 9.07, "shortest_contact_between_layers_Å": 3.63}, "structure": {"free_layer": {"layer_group_in_its_standard_setting": "p4/mmm", "cell": {"a": 3.664, "b": 3.664, "gamma": 90.0}, "columns": ["element", "x", "y", "height_Å", "moment_within_its_sphere_μB"], "atoms": [["Ni", 0.0, 0.5, -1.85, -0.31], ["Ni", 0.5, 0.0, -1.85, -0.31], ["Ni", 0.0, 0.0, 0.0, 0.0], ["Ni", 0.0, 0.5, 1.85, 0.31], ["Ni", 0.5, 0.0, 1.85, 0.31], ["Sn", 0.5, 0.5, 0.0, 0.0], ["Se", 0.0, 0.0, -3.266, -0.04], ["Se", 0.0, 0.0, 3.266, 0.04]], "relaxed_in": "r²SCAN+rVV10"}, "bulk_crystal": {"cell": {"a": 3.664, "c": 18.136}, "sites": [["Ni", "2a", 0, 0, 0], ["Ni", "8g", 0, 0.5, 0.102], ["Sn", "2b", 0, 0, 0.5], ["Se", "4e", 0, 0, 0.1801]], "relaxed_in": "r²SCAN+rVV10", "starting_structure": "a calculated one from the Alexandria database"}}, "ground_state": {"method": "r²SCAN+rVV10", "program": "dft", "energy_above_hull_meV_per_atom": 0, "magnetic_order": "antiferromagnetic", "kind_of_order_is_decided_in_this_method": false}, "notes_on_the_results": {"notes": ["The remaining notes are on the crystal's structure and ground state.", "The magnetic order is undecided, since the lowest states are too close to rank with confidence. DFT often gives a metal weak moments that the real one lacks, so this one's may not be real."]}, "run_times": {"this_property": ["r²SCAN+rVV10 single point, 2 runs (8 atoms, 1,800 k-points, spin-polarised): 70 s to 1.7 min each on 16 vCPUs (AMD EPYC).", "r²SCAN+rVV10 single point, 2 runs (8 atoms, 225 k-points, spin-polarised, cell with vacuum): 38 to 41 s each on 4 vCPUs (AMD EPYC).", "r²SCAN+rVV10 relaxation in a fixed cell, 2 runs (8 atoms, 225 k-points, spin-polarised, cell with vacuum): 16 s (4 steps) and 21 s (2 steps) on 16 vCPUs (AMD EPYC).", "r²SCAN+rVV10 single point with band energies (8 atoms, 225 k-points, bands at 100 k-points, spin-polarised, cell with vacuum): 28 s on 16 vCPUs (AMD EPYC).", "Together these used 69 vCPU-minutes."]}}